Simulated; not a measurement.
{"formula": "SnS", "space_group": "Fddd", "property": "spin–orbit splittings at the band edges", "method": {"name": "r²SCAN with spin–orbit coupling", "program": "dft", "known_error": "In our tests on 11 semiconductors with no atom heavier than tellurium, r²SCAN's split-off energies were typically 5% under the measured ones (in Carrier and Wei, arXiv:cond-mat/0403409), while its gaps are usually too narrow, and its spin splittings have had only one test against measurement (Sakano et al., arXiv:1205.3005)."}, "notes": ["The bands, and so the gap, were made self-consistent with spin–orbit coupling, with no atom moved.", "The crystal has an inversion, which with time reversal keeps every level twofold, so no band's spins are split.", "Coordinates of k are in the reciprocal axes of the conventional cell."], "caution": "The crystal's structure or ground state is in some doubt; see the notes after the results.", "structure": {"origin_choice": 2, "cell": {"a": 7.451, "b": 9.211, "c": 11.519}, "sites": [["Sn", "16e", 0.3801, 0.125, 0.125], ["S", "16f", 0.125, 0.3253, 0.125]], "relaxed_in": "r²SCAN+rVV10", "starting_structure": "a calculated one from the Alexandria database"}, "values": {"r²SCAN_gap_without_the_coupling_eV": 0.3, "r²SCAN_gap_with_the_coupling_eV": 0.27, "valence_top_at": "near k = (0.01, 0.88, 0)", "conduction_bottom_at": "near k = (0.94, 0, 0)", "valence_spin_splitting_meV": 0, "valence_spin_splitting_coefficient_α_eV_Å": 0, "conduction_spin_splitting_meV": 0, "conduction_spin_splitting_coefficient_α_eV_Å": 0}, "measured": ["Measured on SnS (orthorhombic, Pnma): band gap 1.07 eV (ceramic).", "Measured on SnS (alpha-SnS, orthorhombic Pnma): band gap 1.05 eV."], "ground_state": {"method": "r²SCAN+rVV10", "program": "dft", "energy_above_hull_meV_per_atom": 62, "magnetic_order": "none"}, "notes_on_the_results": {"notes": ["Without the coupling, neither edge is a threefold level that lies clear of the other bands, so no split-off energy is given.", "The remaining notes are on the crystal's structure and ground state.", "The crystal lies 62 meV per atom above another structure of this formula, a measured one (COD 8104281) in space group Pnma.", "In r²SCAN+rVV10, a gap as narrow as this crystal's is often half the real one, or less."]}, "run_times": {"this_property": ["r²SCAN single point, 2 runs (8 atoms): 5 s (45 k-points) and 9 s (192 k-points) on 4 vCPUs (AMD EPYC).", "r²SCAN single point with band energies, 4 runs (8 atoms, 144 k-points): from 10 s (bands at 17 k-points) to 16 s (bands at 98 k-points) on 4 vCPUs (AMD EPYC), summing to 52 s.", "r²SCAN+SOC single point with band energies (8 atoms, 72 k-points, with a search for the band edges over many further k-points): 13 s on 16 vCPUs (AMD EPYC).", "Together these used 7.9 vCPU-minutes."]}}